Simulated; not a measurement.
{"formula": "LaMg3Bi3", "space_group": "R-3", "property": "point defect", "of": {"defect": "Te on Bi's site"}, "method": {"name": "r²SCAN+rVV10 supercell at one k-point, searched from several starting structures in PBEsol, corrected for its size, and set against HSE06's band edges", "program": "VASP 6.6.1, with our DFT code for the band edges and the permittivity, our DFT code for the search for higher spins, and pydefect 0.10.1 for the correction"}, "notes": ["Charges from +1 to −1 were calculated, in a supercell of 56 atoms whose images lie 12.2 Å apart. There, at one mean-value k-point, away from Γ, VASP relaxed ten defect structures with PBEsol, and then, with r²SCAN+rVV10, the best at each charge that the defect held. A relaxation stops, often at its first step in the second functional, once it is predicted to gain under 4 meV more in the first or 8 meV in the second, and that gain is counted. One that runs out of steps may have up to 50 meV left. The size correction (after Kumagai and Oba) uses a static permittivity of 18 to 24 by axis.", "Only the nearest neighbours are listed, so longer bonds may be left out.", "The remaining notes are on the crystal's structure and ground state.", "Without spin–orbit coupling, the gap in r²SCAN+rVV10 of a compound of Pb, Bi or Po can be far wider than the real one, as it is in PbTe and Bi₂Te₃.", "With spin–orbit coupling a gap in r²SCAN+rVV10 is usually too narrow, so it needn't be nearer the real one than the gap without."], "caution": "Some of these results are doubtful; see the notes after them.", "values": {"host_band_gap_eV": 1.04, "stable_charges": [1, 0], "further_charges_may_be_stable": true, "transition_levels": [{"charges": "+1/0", "above_valence_band_eV": 1.02, "below_conduction_band_eV": 0.02}], "formation_energy_with_fermi_level_at_valence_band_top_eV": {"+1": -0.16, "0": 0.86}, "formation_energy_with_fermi_level_in_mid_gap_eV": 0.36, "growth_for_these_energies": {"favours_the_defect": "most", "chemical_potentials_from_elements_at_0_K_eV": {"Te": -2.06, "Bi": -0.8}, "in_equilibrium_with": ["elemental Mg", "solid MgTe from the Materials Project", "solid La₆Bi₅Te from Alexandria"]}, "unpaired_electrons": {"+1": 0, "0": 1}}, "structure": {"cell": {"a": 8.25, "c": 22.95}, "sites": [["La", "6c", 0, 0, 0.1663], ["Mg", "18f", 0.0022, 0.3343, 0.6235], ["Bi", "18f", 0.0014, 0.3319, 0.42]], "relaxed_in": "r²SCAN+rVV10", "starting_structure": "a guess, made by putting other elements into another crystal's structure, and relaxing or resizing it with learned potentials"}, "ground_state": {"method": "r²SCAN+rVV10", "program": "our DFT code", "energy_above_hull_meV_per_atom": 0, "magnetic_order": "none"}, "notes_on_the_results": {"notes": ["Aligned by the mean electrostatic potential, HSE06's valence-band top lies 0.05 eV below r²SCAN+rVV10's, and its conduction-band bottom 0.05 eV above r²SCAN+rVV10's, whose gap is 0.95 eV with the supercell's settings. These values leave out spin–orbit coupling, which narrows the ground state's gap by 0.48 eV. Unless it is said below, a deep level stays put while those edges move, so its depth changes by that edge's shift.", "It isn't known whether the defect can turn negative.", "At a charge of +1, it has 4 Mg at 2.90 to 2.98 Å and 2 La at 3.41 Å, where Bi had 4 Mg at 2.91 to 2.98 Å and 2 La at 3.31 Å. At a charge of 0, with one unpaired electron and 65% of the atoms' spin on two La, it has 4 Mg at 2.93 Å and 2 La at 3.34 Å, where Bi had 4 Mg at 2.91 to 2.98 Å and 2 La at 3.31 Å.", "Where a closed shell's last filled and first empty orbitals lay close in energy and were at least partly localised, our DFT code relaxed it in r²SCAN+rVV10 both without spin and as a triplet. For the charge of −1, where they lay 0.11 eV apart, the triplet puts an electron into the conduction band, and so isn't counted as a state of the defect; its total energy is 0.06 eV lower than the closed shell's. With the true, wider gap the defect might hold such a triplet, so the spin at −1 is unsure in r²SCAN+rVV10. No state with opposed spins and no net moment was sought.", "For the charge of −1 the higher spin is passed over only for how its spread carriers are counted. With the true, wider gap the defect might hold them otherwise than in r²SCAN+rVV10, and that spin might then be the lower. So the energy at a charge of −1 turns on that, and isn't settled.", "Much of the conduction-band bottom lies on La, whose 4f levels r²SCAN+rVV10 misplaces, so the defect's levels are less sure than usual. At a charge of −1 the extra electrons spread widely from each of the search's usual starting structures that settled in PBEsol, whose conduction band lies too low. So four distorted starting structures were relaxed again at a k-point where that band lies 0.06 eV higher. None gave a settled structure with those electrons localised in the gap. A DX centre isn't ruled out.", "These numbers aren't settled, and are only for information. With the Fermi level at the valence-band top, the formation energy came out at 2.20 eV at a charge of −1.", "With the Fermi level less than 0.16 eV above the valence-band top its energy is below zero, so it would form until it had pushed the Fermi level back."], "on_the_method": {"known_error": "Twenty donors' levels were 0.15 eV from measured ones on average, but the seven deeper than 0.1 eV were 0.4 off and the worst 1.4; formation energies were 0.5 eV off for Schottky and Frenkel pairs, nearly all in halides, and a like calculation of neutral oxygen vacancies was 0.8 eV off."}}, "run_times": {"this_property": ["Our DFT code, r²SCAN single point, 2 runs (14 atoms): 7 s (25 k-points) and 18 s (98 k-points) on 4 vCPUs (AMD EPYC).", "Our DFT code, r²SCAN single point with band energies, 2 runs (14 atoms, 25 k-points): 8 s (bands at 32 k-points) and 15 s (bands at 44 k-points) on 16 vCPUs (AMD EPYC).", "Our DFT code, r²SCAN single point with band energies (14 atoms, 25 k-points, bands at 15 k-points): 11 s on 4 vCPUs (AMD EPYC).", "Our DFT code, HSE06 single point with band energies (14 atoms, 50 k-points, bands at 1 k-point): 2.5 min on 16 vCPUs (AMD EPYC).", "Our DFT code, r²SCAN single point with band energies (14 atoms, 50 k-points, bands at 4 k-points): 26 s on 4 vCPUs (Intel Xeon).", "Our DFT code, r²SCAN DFPT Γ-point phonons, permittivity and Born charges with their ground state (14 atoms, 4×4×4 k-mesh, 6×6×6 k-mesh for the density and further k-points of its own for the field's response): 3.4 min on 16 vCPUs (AMD EPYC).", "pydefect, finite-size charge corrections, 11 runs: 2 to 3 s each on 4 vCPUs, summing to 24 s.", "Our DFT code, r²SCAN+rVV10 relaxation of a supercell's atoms, to compare its spins, 2 runs (56 atoms, 1 k-point, 2 steps): 1.8 min and 4.9 min (spin-polarised) on 4 vCPUs (Intel Xeon).", "Its runs, timed or not, include those on the perfect crystal, and any on an element, but not those behind its hull of competing phases."]}}